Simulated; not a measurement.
{"formula": "Co3Al2B2", "space_group": "Cmmm", "property": "surface energy and work function", "of": {"face": "(0 1 0)", "terminations": ["Co, with B at 0.65 Å beneath it as cut", "Al, with Co at 1.36 Å beneath it as cut"]}, "method": {"name": "r²SCAN on a slab", "program": "dft", "known_error": "In our r²SCAN tests on four faces of Fe and Ni, work functions were 0.25 to 1.0 eV too low, and Fe's mean surface energy matched measurement; other magnets' are untested."}, "notes": ["Those differ slightly, which adds to the error of any difference between the runs, and can by itself fail a check.", "The slab was started in the crystal's magnetic order, and no other was tried at the face.", "The surface stress is rough: in our test on one face of a metal, it went from 0.8 to 1.9 N/m with the mesh and the thickness.", "The moments are sizes, for each element's outermost atoms, however deep those lie. Each is within a sphere whose radius is about 0.4 of its atom's shortest bond, so a change in that bond at the face changes the value by that alone.", "The cut breaks 48.9 Co–Al (2.61 Å) and 12.2 Al–B (2.29 Å) bonds per nm², for the two new faces together.", "The slab's two sides differ, so its energy and stress are their means, and any pair of numbers is in the order of the terminations.", "The slab is bare and stoichiometric. A learned potential (PET-OMat) chose its cut and starting positions, from which r²SCAN relaxed it, with its middle held. A reconstruction may have been missed, and no other thickness was tried.", "The remaining notes are on the crystal's structure and ground state.", "r²SCAN puts the magnetic metals Cr, Fe and Co too low in energy beside many of their compounds, so one that has been made can seem unstable, most of all where that element is among its competing phases.", "r²SCAN can give a metal moments that are too large, or that the real one lacks, and can choose the wrong order."], "values": {"mean_surface_energy_J_per_m2": 1.94, "work_function_eV": [4.92, 3.49], "mean_tensile_surface_stress_averaged_over_directions_N_per_m": 1.0, "outer_atoms_move_out_from_slab_middle_A": [{"Co": -0.13}, {"Al": -0.03}], "moment_within_spheres_of_topmost_atoms_μB": [{"Co": 1.19}, {"Co": 0.91}], "their_moment_within_spheres_in_the_crystal_μB": [{"Co": 0.78}, {"Co": 0.84}]}, "structure": {"cell": {"a": 2.96, "b": 16.533, "c": 2.763}, "sites": [["Co", "2a", 0, 0, 0], ["Co", "4i", 0, 0.1819, 0], ["Al", "4j", 0, 0.4176, 0.5], ["B", "4j", 0, 0.279, 0.5]], "relaxed_in": "r²SCAN", "starting_structure": "a calculated one, made by putting other elements into a structure from the Materials Project or the Crystallography Open Database and relaxing it with the learned potential PET-OMat", "slab": {"atoms": 14, "thickness_A": 16.5, "surface_cell": {"a": 2.76, "b": 2.96, "gamma": 90.0}}}, "ground_state": {"method": "r²SCAN", "program": "dft", "energy_above_hull_meV_per_atom": 46, "magnetic_order": "ferromagnetic"}, "run_times": {"this_property": ["The learned potential PET-OMat, first guess at the structure, which DFT may not use (7 atoms): 15 s on 4 vCPUs (AMD EPYC).", "The learned potential PET-OMat, screening and relaxations of candidate slabs, 3 runs (at most 96 atoms): from 29 s (1 face) to 3.9 min (14 faces) on 16 vCPUs (AMD EPYC), summing to 5.3 min.", "r²SCAN relaxation in a fixed cell (42 atoms, 52 k-points, spin-polarised, cell with vacuum, 6 steps): 2.0 min on 16 vCPUs (AMD EPYC).", "r²SCAN relaxation in a fixed cell (14 atoms, 182 k-points, spin-polarised, cell with vacuum, 5 steps): 58 s on 4 vCPUs (Intel Xeon 6975P-C).", "r²SCAN single point (42 atoms, 95 k-points, spin-polarised, cell with vacuum): 2.2 min on 16 vCPUs (AMD EPYC).", "r²SCAN single point, 2 runs (spin-polarised): 43 s (7 atoms, 3,040 k-points) and 80 s (14 atoms, 380 k-points, cell with vacuum) on 4 vCPUs (Intel Xeon 6975P-C).", "r²SCAN single point (7 atoms, 3,230 k-points, spin-polarised): 13 min on 4 vCPUs (AMD EPYC).", "r²SCAN relaxation in a fixed cell, 2 runs (spin-polarised, cell with vacuum): 1.9 min (56 atoms, 42 k-points, 6 steps) and 1.9 min (28 atoms, 70 k-points, 10 steps) on 16 vCPUs.", "r²SCAN single point, 4 runs (spin-polarised): from 28 s (7 atoms, 3,220 k-points) to 3.1 min (56 atoms, 80 k-points, cell with vacuum) on 16 vCPUs (AMD EPYC), summing to 5.3 min.", "Together these used 6.0 vCPU-hours.", "These runs were for 4 cuts of its faces together."]}}